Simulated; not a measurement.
{"formula": "V4Mo3Ru", "space_group": "Pmmm", "property": "orbital make-up of the electronic states", "method": {"name": "r²SCAN, with Löwdin's projections of the states", "program": "our DFT code", "known_error": "In our tests on 61 crystals, our DFT code and VASP agreed within 0.05 eV on a centre and 1 point on a share nine times in ten, but another choice of orbitals often changes a share by 10 to 60% of itself, and typically moves a centre by 0.1 eV, or by 0.3 for an early metal's d and 0.7 for a metal's p."}, "notes": ["Our DFT code projects the states on free atoms' orbitals, made orthogonal by Löwdin's method, and our own script averages over energy, so counts and shares are approximate.", "A shell's centre is the mean energy of the middle 80% of its filled states, over all its element's atoms, and its marks are the means around their 10% and 90% points. Its count includes its share of the bonds, so a formally empty shell has one too.", "Energies are from the Fermi level, and states are counted down to −12 eV, or −17 for V 3d and Mo 4d. A shell may have gaps between its marks, so its centre is a mean and needn't be a level. Weight in a distant band can pull a mark far out, and the centre too.", "Densities of states are of both spins, and are converged to about 5%, except beside narrow peaks and in dips. Those at the Fermi level are averaged over about 0.1 eV, so beside a steep edge they take in its tail.", "The rest of the states lies in shells that aren't named, such as most elements' outer s, or in no orbital, as between the atoms. Most metals' empty p shells aren't projected on, so their neighbours' counts and shares take in part of that weight."], "values": {"filled_shells": {"V 3d": {"electrons_per_atom": 3.8, "centre_eV": -1.99, "lower_mark_eV": -4.0, "upper_mark_eV": -0.6}, "Mo 4d": {"electrons_per_atom": 5.4, "centre_eV": -2.37, "lower_mark_eV": -4.1, "upper_mark_eV": -0.8}, "Ru 4d": {"electrons_per_atom": 7.3, "centre_eV": -3.2, "lower_mark_eV": -4.6, "upper_mark_eV": -1.4}}, "states_at_the_fermi_level_per_eV_per_atom": 0.5, "mean_states_per_eV_per_atom_in_ranges_from_the_fermi_level": {"−1.5 to 0 eV": 1.11, "−0.3 to 0 eV": 0.53, "0 to 0.3 eV": 0.55, "0 to 1.5 eV": 0.95}, "shares_at_the_fermi_level_percent": {"V 3d": 44, "Mo 4d": 31, "Ru 4d": 8, "the rest": 17}, "states_at_the_fermi_level_per_eV_per_atom_of_its_element": {"V 3d": 0.44, "Mo 4d": 0.41, "Ru 4d": 0.32}}, "structure": {"cell": {"a": 3.037, "b": 4.297, "c": 8.611}, "sites": [["V", "1a", 0, 0, 0], ["V", "1c", 0, 0, 0.5], ["V", "2r", 0, 0.5, 0.2525], ["Mo", "1f", 0.5, 0.5, 0], ["Mo", "2s", 0.5, 0, 0.2539], ["Ru", "1h", 0.5, 0.5, 0.5]], "relaxed_in": "r²SCAN", "starting_structure": "a calculated one from the Alexandria database"}, "ground_state": {"method": "r²SCAN", "program": "our DFT code", "energy_above_hull_meV_per_atom": 3, "magnetic_order": "none"}, "notes_on_the_results": {"notes": ["Within 1.5 eV of the Fermi level the density of states, per eV and atom and averaged over about 0.1 eV, is highest (1.62) at −0.85 eV. Within 1.5 eV of the Fermi level it is lowest (0.49) at −0.05 eV."]}, "run_times": {"this_property": ["Our DFT code, r²SCAN single point with density of states (8 atoms, 384 k-points, 2,640-point k-mesh for the density of states): 21 s on 16 vCPUs (AMD EPYC)."]}}